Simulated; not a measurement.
{"property": "adsorption energy", "adsorbate": "HNMe2", "adsorbate_name": "dimethylamine", "adsorbate_formula": "C2H7N", "surface": "W(110), with half a layer of O in threefold hollows (2×1)", "series": ["Adsorption of ammonia and the methylamines on W(110), with half a layer of O in threefold hollows (2×1), changing the number of methyl groups", "Adsorption of HNMe2 on metals with adsorbed O, changing the metal, with its usual cover of O"], "definition": "The energy of the slab with one adsorbate, less those of the relaxed clean slab and the free adsorbate, so that a negative one means binding. It has no zero-point, thermal or spin–orbit term.", "method": "Plane-wave PAW DFT, with a dipole correction and Gaussian smearing of 0.2 eV, extrapolated to none. r²SCAN+rVV10 relaxed the slabs at a cutoff of 570 eV with a Γ-centred 3×3 mesh. rev-vdW-DF2 and vdW-DF2 each relaxed the lowest structure and its references again, with no search of its own (so a looser form may be lower in it) and with the slab scaled to its own lattice, at 510 eV (570 for vdW-DF2). The free adsorbate is in a box, at Γ with 0.01 eV of smearing, relaxed from a conformer that the learned potential OrbMol chose. The DFT code's cutoffs are the middle of a smooth edge, and its single points have its search for lower electronic states. The slab's runs have no spin.", "slab": "The slab was cut from the bulk crystal, with 4 atomic layers. The lowest 2 are held at the bulk's places. Its cell has 64 W and 8 O, and one adsorbate on one side, which is 0.88 per nm².", "search": "The learned potential PET-MAD with D3 and another learned potential proposed poses from 240 starts and 48 further moves. DFT took a few steps in 10 trials, and went on to relax 5. The search was for the whole molecule, and didn't look for its reactions, whose products may lie much lower. Starts were put in contact, so a barrier may lie between the gas and a structure here.", "known_errors": "This sort of face wasn't checked against measurements. On others r²SCAN+rVV10 mostly bound small adsorbates too strongly, with mean errors of 23% for atoms, radicals and CO on bare metals, 31% for other molecules there and 41% on bare conducting compounds. Against the RPA on its own structures, on Cu, Ru, Mo and TiN, r²SCAN+rVV10 bound molecules more strongly by 0.42 eV on average (44%, in 38 cases), and atoms and radicals by 0.45 eV (12%, in 17). rev-vdW-DF2 did so by 21% and 13%. In 70 random cases, two searches that were at least as thorough as this one differed by over 0.05 eV in five (by up to 1.2 eV, or about 50%), and in a sixth only one of them found a minimum with the molecule whole. So a lower structure is missed in a few per cent or more. In 25 cases, 1.3 to 2 times the area moved the energy by 0.02 eV on average (1%), and 0.19 at most. On ten metallic faces two more held layers moved CO's and O's energies by 0.06 eV on average (2%), and by 0.13 at most.", "adsorption_energy_eV": {"r²SCAN+rVV10": -1.39, "rev-vdW-DF2": -1.25, "vdW-DF2": -1.01}, "agreement": "The 3 functionals agree on the sign. They span 0.38 eV, or 27% of r²SCAN+rVV10's value.", "log10_of_the_desorption_rate_per_s": {"about": "Only an estimate, which takes the binding energy for the barrier. Its prefactor of 1e16 per second is assumed, and could be off by two or three powers of ten. Each 0.1 eV of error in the energy is about another, and r²SCAN+rVV10 mostly binds too strongly, so the true rate is probably higher, and may lie outside the range. A reaction may come first.", "150 °C": {"r²SCAN+rVV10": -1, "range_over_the_functionals": [-1, 4]}, "300 °C": {"r²SCAN+rVV10": 4, "range_over_the_functionals": [4, 7]}}, "in_r²SCAN+rVV10": {"geometry": {"about": "A bond here is a distance within 0.4 Å of the sum of two covalent radii, or 0.3 Å with H.", "binding": "Its N is bonded to 1 W of the surface.", "bonds_to_the_surface": {"adsorbate N (which had bonds to 2 C and 1 H) to surface W (which had 1 O among its neighbours)": {"ang": [2.36], "bond_index_ICOBI": [0.35]}}, "height_of_its_lowest_N_over_the_outermost_O_ang": 1.31, "its_most_changed_bonds_free_and_adsorbed_ang": {"C–N": [[1.452, 1.481], [1.452, 1.476]]}, "angles_free_and_adsorbed_deg": {"at its bonded N": [[109.4, 109.4, 112.1], [106.6, 107.3, 109.4]]}, "largest_move_in_the_slab_but_for_H_ang": {"W": 0.19}, "shortest_distance_to_its_periodic_images_ang": 7.03}, "parts_of_the_energy_eV": {"straining_the_slab": 0.32, "straining_the_adsorbate": 0.05, "joining_the_two_in_those_shapes": -1.76}, "rVV10's_term_within_the_whole_eV": -0.4, "bader_charges_e": {"net_on_the_adsorbate's_atoms": 0.12, "at_its_closest_bonds_before_and_after": {"adsorbate N (which had bonds to 2 C and 1 H)": [-1.03, -1.08], "surface W (which had 1 O among its neighbours)": [0.38, 0.55]}}, "dipole_of_the_free_adsorbate_debye": 0.97, "work_function_clean_and_covered_eV": [5.13, 4.14], "d_band_centre_of_the_clean_site_from_the_fermi_level_eV": {"W": -0.18}, "other_relaxed_structures": [{"binding": "Its N is bonded to 1 W of the surface. It donates 1 hydrogen bond.", "closest_bonds": ["adsorbate N (which had bonds to 2 C and 1 H) to surface W (which had 1 O among its neighbours), 2.37 Å"], "energy_from_the_same_zero_eV": -1.39}, {"binding": "Its H is near enough to the surface's W for a long or partial bond.", "closest_bonds": ["adsorbate H (which had bonds to 1 C) to surface W (which had 1 O among its neighbours), 2.42 Å"], "energy_from_the_same_zero_eV": -0.62}], "structure": {"about": "In Å, from the slab's nearest atom, with z along the outward normal.", "cell_ang": [[10.951, 0.0, 0.0], [-3.65, 10.325, 0.0], [0.0, 0.0, 29.0]], "adsorbate": ["C -2.19 -2.58 1.92", "N -1.74 -1.33 1.28", "C -2.34 -0.17 1.99", "H -1.67 -3.43 1.48", "H -1.99 -2.55 2.99", "H -3.26 -2.70 1.76", "H -0.73 -1.27 1.43", "H -1.89 0.75 1.62", "H -2.16 -0.25 3.06", "H -3.41 -0.16 1.81"], "nearest_atoms_of_the_slab": ["O 0.00 0.00 0.00", "O -4.70 -2.69 -0.03", "W -1.60 -0.98 -1.05", "O 0.77 -2.67 -0.01", "O -1.03 2.49 -0.04", "O -5.60 -0.10 -0.03", "W -0.66 -3.51 -1.25", "W -2.47 1.66 -1.24", "W -3.29 -3.62 -1.19", "O -3.78 -5.26 -0.03", "W -4.21 -1.04 -1.19", "W 1.28 -1.02 -1.19", "W 0.38 1.57 -1.20", "W -5.10 1.55 -1.18", "W -2.36 -6.19 -1.18"]}}, "as_the_other_functionals_relaxed_it": {"rev-vdW-DF2": {"lattice_longer_by_percent": 0.3, "bond_from_its_N_to_W_ang": 2.38}, "vdW-DF2": {"lattice_longer_by_percent": 2.7, "bond_from_its_N_to_W_ang": 2.5}}, "orbital_levels_from_the_vacuum_eV": {"about": "An empty level within 1.2 eV of the vacuum is left out.", "r²SCAN+rVV10": {"free_adsorbate": {"highest_filled": -5.28}}}, "runs_below": "They are those on the slab with its adsorbate, and any that ran out of memory. The references' had like inputs, and are left out with their warnings. The first steps were stopped after six on purpose, which the DFT code can call a failure.", "run_times": ["relaxations with a learned potential, and not DFT (82 atoms): 32 s on one shared H100.", "search for poses with the learned potential PET-MAD-S 1.6.0 and D3 (82 atoms): 447 s on 16 vCPUs (AMD EPYC).", "r²SCAN+rVV10 first steps from several poses in the DFT code, 3 runs (82 atoms): 1,028 to 2,693 s each on 8 vCPUs (AMD EPYC).", "r²SCAN+rVV10 relaxation, 4 runs (82 atoms): 835 to 2,747 s each on 8 vCPUs (Intel Xeon).", "r²SCAN+rVV10 single point, 3 runs (82 atoms): 363 to 1,450 s each on 16 vCPUs (AMD EPYC, Intel Xeon).", "run in the DFT code that needed more memory, 2 runs: 110 to 581 s each on 8 vCPUs (AMD EPYC, Intel Xeon).", "rev-vdW-DF2 relaxation (82 atoms): 293 s on 8 vCPUs (AMD EPYC).", "rev-vdW-DF2 single point (82 atoms): 50 s on 16 vCPUs (AMD EPYC).", "vdW-DF2 relaxation (82 atoms): 397 s on 16 vCPUs (AMD EPYC).", "vdW-DF2 single point (82 atoms): 75 s on 16 vCPUs (AMD EPYC)."]}